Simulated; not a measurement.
{"formula": "LiCl", "space_group": "Fm-3m", "property": "relaxed structure and ground state", "method": {"name": "HSEsol", "program": "dft", "in_general": "The crystal is relaxed with density functional theory in a plane-wave PAW code, using HSEsol, a hybrid of PBEsol with a quarter of exact exchange at short range, with spin. DFT starts from a learned potential's guess (PET-MAD or PET-OMat) where that lies near the starting structure, and from the starting structure too where the guess goes far. A few collinear magnetic orders are tried wherever a moment survives, and the relaxation keeps the starting symmetry unless such an order lowers it. All this is at 0 K, for perfectly ordered crystals, without zero-point energy, spin–orbit coupling, a Hubbard U or long-range dispersion forces. Here r²SCAN relaxes each crystal first and searches its magnetic orders. HSEsol then relaxes it again on a coarser k-mesh, and its energy is corrected to the usual mesh by the change that r²SCAN shows between the two. In HSE06, where we tested it, that leaves an error of about 2 meV per atom in an insulator, and up to 20 in a metal. Where both functionals give a crystal no moments and a gap of over 0.15 eV, and r²SCAN shows that the coarser mesh displaces its structure, that is corrected in the same way.", "caveats": ["HSEsol keeps HSE06's screening length, which HSE06's authors chose partly by its agreement with 13 solids' measured band gaps, and this crystal may have been among them."]}, "values": {"volume_Å3_per_atom": 16.12, "density_g_per_cm3": 2.18, "formation_energy_eV_per_atom": -1.983, "band_gap_eV": 7.83, "least_direct_gap_eV": 7.83, "magnetic_order": "none"}, "structure": {"cell": {"a": 5.052}, "sites": [["Li", "4a", 0, 0, 0], ["Cl", "4b", 0.5, 0.5, 0.5]], "relaxed_in": "HSEsol", "starting_structure": "a measured one from the Crystallography Open Database", "before_relaxation": {"space_group": "Fm-3m", "cell": {"a": 5.143}, "sites": [["Li", "4a", 0, 0, 0], ["Cl", "4b", 0.5, 0.5, 0.5]]}}, "measured": ["Measured at an unlisted temperature: a = 5.143 Å (Physikalische Zeitschrift 24, 209, 1923; COD 1010326). Cells that old were often given in kX units, and so may be 0.2% too short. The relaxed volume is 5.2% smaller."], "notes_on_the_results": {"notes": ["Relaxed LiCl: space group Fm-3m, 2 atoms in the primitive cell, 16.12 Å³ per atom, 2.18 g/cm³", "Neighbours: Li has 6 Cl at 2.53 Å [LiCl₆ octahedron]. Cl has 6 Li at 2.53 Å. The shortest Li–Li distance is 3.57 Å.", "Formation energy: −1.983 eV per atom, from bcc Li (space group Im-3m) and Cl₂ molecules.", "Magnetism: no moments.", "r²SCAN had relaxed the crystal to 16.70 Å³ per atom.", "Band gap (HSEsol): 7.83 eV, direct, at Γ. The valence bands are as high at a point near k = (0.1, 0.1, 0), to within 0.01 eV. On this structure r²SCAN's gap is 7.52 eV, and direct. Here k is in the reciprocal axes of the conventional cell."]}, "run_times": {"this_calculation": ["r²SCAN single point, 4 runs (2 atoms): from 2 s (11×11×11 k-mesh) to 5 s (7×7×7 k-mesh, spin-polarised) on 4 vCPUs (Intel Xeon), summing to 14 s.", "r²SCAN relaxation (2 atoms, 7×7×7 k-mesh, 4 steps): 4 s on 4 vCPUs (Intel Xeon).", "HSEsol relaxation (2 atoms, 5×5×5 k-mesh, 4 steps): 17 s on 16 vCPUs (Intel Xeon).", "r²SCAN single point with band energies, 2 runs (2 atoms, 7×7×7 k-mesh): 1 s (bands at 72 k-points) and 1 s (bands at 9 k-points) on 4 vCPUs (Intel Xeon).", "HSEsol single point with band energies (2 atoms, 6×6×6 k-mesh, bands at 1 k-point): 2 s on 16 vCPUs (Intel Xeon).", "Together these used 6.4 vCPU-minutes."]}}